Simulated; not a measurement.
{"formula": "Y2Zn6In", "space_group": "P-3m1", "property": "Bader charges", "method": {"name": "r²SCAN, with Bader's analysis of the density", "program": "our DFT code", "known_error": "In our tests on over 100 crystals, our DFT code's and VASP's mean charges of an element differed by 0.01 e in the median, and by about 0.3 e at most, in perchlorates, where our DFT code's match a calculation with all the electrons."}, "notes": ["A Bader charge is not an oxidation state: in a salt it's usually smaller, and in an alloy it also counts how the atoms share the space.", "Our own script averages the atoms' charges, and gives any maximum of the density on a bond between two like atoms of a non-metal or metalloid to those atoms.", "Electrons between the atoms, as in an electride, count as an atom's unless the density has a maximum there."], "values": {"mean_charges_e": {"Y": 1.58, "Zn": -0.45, "In": -0.47}, "mean_basin_volumes_Å3": {"Y": 17.0, "Zn": 18.2, "In": 24.3}}, "structure": {"cell": {"a": 5.761, "c": 5.831}, "sites": [["Y", "2d", "1/3", "2/3", 0.1509], ["Zn", "6i", 0.1836, 0.8164, 0.6512], ["In", "1a", 0, 0, 0]], "relaxed_in": "r²SCAN", "starting_structure": "a calculated one from the Alexandria database"}, "ground_state": {"method": "r²SCAN", "program": "our DFT code", "energy_above_hull_meV_per_atom": 79, "magnetic_order": "none"}, "run_times": {"this_property": ["Our DFT code, r²SCAN single point with Bader charges (9 atoms, 675 k-points): 24 s on 4 vCPUs (AMD EPYC)."]}}